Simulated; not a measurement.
{"formula": "Mn7SiO12", "space_group": "I4_1/acd", "property": "magnetic order and moments", "units": {"net spin moment": "μB per formula unit", "spin moment of Mn": "μB"}, "notes": ["An atom's calculated moment is the spin within a sphere whose radius is about 0.4 of its shortest bond. That isn't what is measured: in an ionic crystal it leaves out part of the ion's spin, a tenth in one test. So no difference from a measured moment is worked out.", "The measured volume is a single paper's, mostly at room temperature, and other papers' can differ from it by 1 or 2%.", "A ground state's magnetic order is among collinear orders.", "A ground state's net spin moment is of the spins alone.", "A ground state's spin moment of Mn is of the spin within an atomic sphere.", "A hybrid's magnetic order is among a few collinear orders from r²SCAN's search.", "The starting structure is a measured one from the Crystallography Open Database, with 80 atoms in the primitive cell.", "The ground states with a U are in r²SCAN+U (U = 1.7 eV on Mn) and PBE+U (U = 3.9 eV on Mn).", "Each ground state has the lowest of a few collinear magnetic orders, which needn't be the real crystal's.", "A method without structure_from relaxed the crystal itself. Its time sums all of its runs on this crystal, with any search of magnetic orders. A method with structure_from starts from that ground state, whose runs its time leaves out, and so does one with relaxed_again_from, which then relaxes the crystal by its own method. Runs on elements and free atoms, which many crystals share, are mostly left out too. Machines differ, so like runs' times can differ severalfold. K-points are counted before symmetry."], "caution": "Some of these results are doubtful; see the notes after them.", "calculated": {"the local density approximation": [{"method": "LDA", "program": "our DFT code", "qualified_as": {"magnetic order": "undecided"}, "notes": ["The ground state's runs didn't search the filling of the open d or f shell, so a state of lower energy, perhaps with a gap, may have been missed."], "values": {"magnetic order": "ferrimagnetic", "net spin moment": 3.41, "spin moment of Mn": 3.5}, "volume_above_measured_percent": -6.2, "vCPU_hours": 29, "longest_run": "Our DFT code, LDA relaxation (160 atoms, 32 k-points, spin-polarised, 9 steps): 14 min on 16 vCPUs (AMD EPYC)"}], "GGAs": [{"method": "AM05", "program": "VASP 6.6.1", "qualified_as": {"net spin moment": "in its own antiferromagnetic order"}, "values": {"magnetic order": "antiferromagnetic", "net spin moment": 0.0, "spin moment of Mn": 3.8}, "volume_above_measured_percent": -1.1, "notes_on_the_results": {"notes": ["Its relaxed structure has space group Fdd2."]}}, {"method": "BLYP", "program": "our DFT code", "qualified_as": {"magnetic order": "undecided"}, "notes": ["The ground state's runs didn't search the filling of the open d or f shell, so a state of lower energy, perhaps with a gap, may have been missed."], "values": {"magnetic order": "ferrimagnetic", "net spin moment": 13.0, "spin moment of Mn": 3.83}, "volume_above_measured_percent": 5.3, "vCPU_hours": 20, "longest_run": "Our DFT code, BLYP relaxation (80 atoms, 3×3×3 k-mesh, spin-polarised, 7 steps): 4.5 min on 16 vCPUs (Intel Xeon)"}, {"method": "PBE", "program": "our DFT code", "qualified_as": {"net spin moment": "in its own antiferromagnetic order"}, "values": {"magnetic order": "antiferromagnetic", "net spin moment": 0.0, "spin moment of Mn": 3.88}, "volume_above_measured_percent": 2.3, "vCPU_hours": 20, "longest_run": "Our DFT code, PBE relaxation (80 atoms, 3×3×3 k-mesh, spin-polarised, 9 steps): 4.4 min on 16 vCPUs (AMD EPYC)"}, {"method": "PBEsol", "program": "our DFT code", "qualified_as": {"net spin moment": "in its own antiferromagnetic order"}, "values": {"magnetic order": "antiferromagnetic", "net spin moment": 0.0, "spin moment of Mn": 3.81}, "volume_above_measured_percent": -1.7, "vCPU_hours": 25, "longest_run": "Our DFT code, PBEsol relaxation (80 atoms, 75 k-points, spin-polarised, 8 steps): 4.4 min on 16 vCPUs (Intel Xeon)", "notes_on_the_results": {"notes": ["Its relaxed structure has space group Fdd2."]}}, {"method": "revPBE", "program": "our DFT code", "qualified_as": {"net spin moment": "in its own antiferromagnetic order"}, "values": {"magnetic order": "antiferromagnetic", "net spin moment": 0.0, "spin moment of Mn": 3.92}, "volume_above_measured_percent": 4.7, "vCPU_hours": 23, "longest_run": "Our DFT code, revPBE single point with band energies (80 atoms, 4×4×4 k-mesh, bands at 44 k-points, spin-polarised): 7.0 min on 16 vCPUs (Intel Xeon)"}, {"method": "RPBE", "program": "our DFT code", "qualified_as": {"net spin moment": "in its own antiferromagnetic order"}, "values": {"magnetic order": "antiferromagnetic", "net spin moment": 0.0, "spin moment of Mn": 3.98}, "volume_above_measured_percent": 5.6, "vCPU_hours": 29, "longest_run": "Our DFT code, RPBE single point with band energies (80 atoms, 4×4×4 k-mesh, bands at 44 k-points, spin-polarised): 11 min on 16 vCPUs (Intel Xeon)", "notes_on_the_results": {"notes": ["Its relaxed structure has space group Fdd2."]}}], "GGAs with dispersion forces": [{"method": "optB86b-vdW", "program": "VASP 6.6.1", "qualified_as": {"magnetic order": "undecided"}, "values": {"magnetic order": "ferrimagnetic", "net spin moment": 0.0, "spin moment of Mn": 3.89}, "volume_above_measured_percent": 0.2}, {"method": "optB88-vdW", "program": "VASP 6.6.1", "qualified_as": {"net spin moment": "in its own antiferromagnetic order"}, "values": {"magnetic order": "antiferromagnetic", "net spin moment": 0.0, "spin moment of Mn": 3.88}, "volume_above_measured_percent": 1.1}, {"method": "PBE+D3", "program": "our DFT code", "qualified_as": {"net spin moment": "in its own antiferromagnetic order"}, "caution": "Some of these results are doubtful; see the notes after them.", "values": {"magnetic order": "antiferromagnetic", "net spin moment": 0.0, "spin moment of Mn": 3.9}, "volume_above_measured_percent": 1.0, "vCPU_hours": 31, "longest_run": "Our DFT code, PBE+D3 relaxation (160 atoms, 18 k-points, spin-polarised, 10 steps): 15 min on 16 vCPUs (Intel Xeon)"}, {"method": "rev-vdW-DF2", "program": "VASP 6.6.1", "qualified_as": {"net spin moment": "in its own antiferromagnetic order"}, "values": {"magnetic order": "antiferromagnetic", "net spin moment": 0.0, "spin moment of Mn": 3.85}, "volume_above_measured_percent": 0.4}, {"method": "revPBE+D3", "program": "our DFT code", "qualified_as": {"net spin moment": "in its own antiferromagnetic order"}, "caution": "Some of these results are doubtful; see the notes after them.", "values": {"magnetic order": "antiferromagnetic", "net spin moment": 0.0, "spin moment of Mn": 3.94}, "volume_above_measured_percent": 3.0, "vCPU_hours": 22, "longest_run": "Our DFT code, revPBE+D3 single point with band energies (80 atoms, 4×4×4 k-mesh, bands at 11 k-points, spin-polarised): 7.2 min on 16 vCPUs (Intel Xeon)"}, {"method": "rVV10", "program": "VASP 6.6.1", "qualified_as": {"magnetic order": "undecided"}, "values": {"magnetic order": "ferrimagnetic", "net spin moment": 0.0, "spin moment of Mn": 3.91}, "volume_above_measured_percent": 2.9}, {"method": "vdW-DF-cx", "program": "VASP 6.6.1", "qualified_as": {"magnetic order": "undecided"}, "values": {"magnetic order": "ferrimagnetic", "net spin moment": 0.0, "spin moment of Mn": 3.88}, "volume_above_measured_percent": -0.6}, {"method": "vdW-DF2", "program": "VASP 6.6.1", "qualified_as": {"net spin moment": "in its own antiferromagnetic order"}, "values": {"magnetic order": "antiferromagnetic", "net spin moment": 0.0, "spin moment of Mn": 3.93}, "volume_above_measured_percent": 7.1}, {"method": "vdW-DF3-opt2", "program": "VASP 6.6.1", "qualified_as": {"net spin moment": "in its own antiferromagnetic order"}, "values": {"magnetic order": "antiferromagnetic", "net spin moment": 0.0, "spin moment of Mn": 3.85}, "volume_above_measured_percent": -0.1}], "meta-GGAs": [{"method": "LAK", "program": "VASP 6.6.1", "qualified_as": {"magnetic order": "undecided"}, "values": {"magnetic order": "ferromagnetic", "net spin moment": 29.0, "spin moment of Mn": 4.16}, "volume_above_measured_percent": 2.9}, {"method": "MS2", "program": "VASP 6.6.1", "qualified_as": {"magnetic order": "undecided"}, "caution": "Some of these results are doubtful; see the notes after them.", "values": {"magnetic order": "ferrimagnetic", "net spin moment": 3.0, "spin moment of Mn": 4.12}, "volume_above_measured_percent": -0.6, "notes_on_the_results": {"notes": ["The order that is lowest in the list has no final run to set against this one, so the pattern of the opposed spins is in doubt."]}}, {"method": "revTPSS", "program": "VASP 6.6.1", "qualified_as": {"magnetic order": "its energy against the other sort of order wasn't established", "net spin moment": "in its own antiferromagnetic order"}, "values": {"magnetic order": "antiferromagnetic", "net spin moment": 0.0, "spin moment of Mn": 3.95}, "volume_above_measured_percent": 0.5}, {"method": "r²SCAN", "program": "our DFT code", "values": {"magnetic order": "ferromagnetic", "net spin moment": 29.0, "spin moment of Mn": 4.09}, "volume_above_measured_percent": 0.4, "vCPU_hours": 13, "longest_run": "Our DFT code, r²SCAN single point (160 atoms, 32 k-points, spin-polarised): 8.6 min on 16 vCPUs (Intel Xeon)"}, {"method": "r²SCAN", "program": "VASP 6.6.1", "qualified_as": {"magnetic order": "undecided"}, "values": {"magnetic order": "ferromagnetic", "net spin moment": 29.0, "spin moment of Mn": 4.09}, "volume_above_measured_percent": 0.5}, {"method": "r²SCAN+D3", "program": "our DFT code", "caution": "Some of these results are doubtful; see the notes after them.", "values": {"magnetic order": "ferromagnetic", "net spin moment": 29.0, "spin moment of Mn": 4.1}, "volume_above_measured_percent": 0.8, "vCPU_hours": 17, "longest_run": "Our DFT code, r²SCAN+D3 relaxation (160 atoms, 18 k-points, spin-polarised, 8 steps): 14 min on 16 vCPUs (Intel Xeon)"}, {"method": "r²SCAN+D4", "program": "our DFT code", "values": {"magnetic order": "ferromagnetic", "net spin moment": 29.0, "spin moment of Mn": 4.09}, "volume_above_measured_percent": -0.2, "vCPU_hours": 19, "longest_run": "Our DFT code, r²SCAN+D4 single point (160 atoms, 64 k-points, spin-polarised): 13 min on 16 vCPUs (AMD EPYC)"}, {"method": "r²SCAN+rVV10", "program": "our DFT code", "values": {"magnetic order": "ferromagnetic", "net spin moment": 29.0, "spin moment of Mn": 4.09}, "volume_above_measured_percent": -0.4, "vCPU_hours": 20, "longest_run": "Our DFT code, r²SCAN+rVV10 relaxation (160 atoms, 16 k-points, spin-polarised, 6 steps): 11 min on 16 vCPUs (Intel Xeon)"}, {"method": "SCAN", "program": "VASP 6.6.1", "qualified_as": {"magnetic order": "undecided"}, "values": {"magnetic order": "ferromagnetic", "net spin moment": 29.0, "spin moment of Mn": 4.14}, "volume_above_measured_percent": -0.3}], "functionals with a Hubbard U": [{"method": "PBE+U", "program": "our DFT code", "values": {"magnetic order": "ferromagnetic", "net spin moment": 29.0, "spin moment of Mn": 4.22}, "volume_above_measured_percent": 5.6, "vCPU_hours": 7.9, "longest_run": "Our DFT code, PBE+U search for the lowest filling of the orbitals (80 atoms, 9 k-points, spin-polarised, light settings): 3.5 min on 4 vCPUs (Intel Xeon)"}, {"method": "r²SCAN+U", "program": "our DFT code", "values": {"magnetic order": "ferromagnetic", "net spin moment": 29.0, "spin moment of Mn": 4.21}, "volume_above_measured_percent": 1.2, "vCPU_hours": 9.7, "longest_run": "Our DFT code, r²SCAN+U single point with band energies (80 atoms, 75 k-points, bands at 41 k-points, spin-polarised): 2.6 min on 16 vCPUs (Intel Xeon)"}], "hybrid functionals": [{"method": "B3LYP", "program": "our DFT code", "qualified_as": {"magnetic order": "undecided"}, "values": {"magnetic order": "ferromagnetic", "net spin moment": 29.0, "spin moment of Mn": 4.25}, "volume_above_measured_percent": 2.5, "vCPU_hours": 45, "longest_run": "Our DFT code, B3LYP single point (80 atoms, 9 k-points, spin-polarised): 15 min on 32 vCPUs (Intel Xeon)"}, {"method": "HSE06", "program": "our DFT code", "qualified_as": {"magnetic order": "undecided"}, "values": {"magnetic order": "ferromagnetic", "net spin moment": 29.0, "spin moment of Mn": 4.27}, "volume_above_measured_percent": 0.0, "vCPU_hours": 35, "longest_run": "Our DFT code, HSE06 single point (80 atoms, 9 k-points, spin-polarised): 13 min on 32 vCPUs (Intel Xeon)"}, {"method": "HSE06+D3", "program": "our DFT code", "qualified_as": {"magnetic order": "undecided"}, "caution": "Some of these results are doubtful; see the notes after them.", "values": {"magnetic order": "ferromagnetic", "net spin moment": 29.0, "spin moment of Mn": 4.26}, "volume_above_measured_percent": -1.6, "vCPU_hours": 35, "longest_run": "Our DFT code, HSE06+D3 single point (80 atoms, 9 k-points, spin-polarised): 20 min on 32 vCPUs (Intel Xeon)"}, {"method": "HSEsol", "program": "our DFT code", "qualified_as": {"magnetic order": "undecided"}, "values": {"magnetic order": "ferromagnetic", "net spin moment": 29.0, "spin moment of Mn": 4.24}, "volume_above_measured_percent": -2.5, "vCPU_hours": 107, "longest_run": "Our DFT code, HSEsol relaxation (80 atoms, 9 k-points, spin-polarised, 6 steps): 61 min on 32 vCPUs (Intel Xeon)"}, {"method": "PBE0", "program": "our DFT code", "qualified_as": {"magnetic order": "undecided"}, "values": {"magnetic order": "ferromagnetic", "net spin moment": 29.0, "spin moment of Mn": 4.27}, "volume_above_measured_percent": 0.0, "vCPU_hours": 44, "longest_run": "Our DFT code, PBE0 single point (80 atoms, 9 k-points, spin-polarised): 22 min on 32 vCPUs (Intel Xeon)"}, {"method": "r²SCAN0", "program": "our DFT code", "qualified_as": {"magnetic order": "undecided"}, "values": {"magnetic order": "ferromagnetic", "net spin moment": 29.0, "spin moment of Mn": 4.31}, "volume_above_measured_percent": -1.4, "vCPU_hours": 50, "longest_run": "Our DFT code, r²SCAN0 single point (80 atoms, 9 k-points, spin-polarised): 23 min on 32 vCPUs (Intel Xeon)"}, {"method": "r²SCANh", "program": "our DFT code", "qualified_as": {"magnetic order": "undecided"}, "values": {"magnetic order": "ferromagnetic", "net spin moment": 29.0, "spin moment of Mn": 4.22}, "volume_above_measured_percent": -0.4, "vCPU_hours": 38, "longest_run": "Our DFT code, r²SCANh single point (80 atoms, 9 k-points, spin-polarised): 13 min on 32 vCPUs (Intel Xeon)"}]}, "without_a_value": [{"methods": ["BEEF-vdW in VASP"], "why": "It gave no result. It was stopped before it finished."}, {"methods": ["OFR2 in VASP"], "why": "Our set-up doesn't run it."}], "notes_on_the_results": {"notes_on_several_methods": [{"methods": ["PBE+D3", "revPBE+D3", "r²SCAN+D3", "HSE06+D3"], "note": "D3's coefficients change steeply with this crystal's size, which may have given it a false cell, energy, modulus or magnetic order."}]}}